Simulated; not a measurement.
{"formula": "Mn6O7F5", "space_group": "C2", "property": "electric field gradients and quadrupole couplings", "method": {"name": "r²SCAN+U (U = 1.7 eV on Mn)", "program": "dft", "known_error": "In our tests on 74 crystals, none a known magnet or with a U, 83 quadrupole couplings lay typically 10% from the measured ones, but small ones can be far off, and in four salts with nearly degenerate d orbitals Fe's Mössbauer splittings were mostly 1.6 to 3 times too large."}, "notes": ["The gradients are for atoms at rest. Vzz is the tensor's principal value of largest size. A coupling is the size of eQVzz/h, for the isotope's tabulated quadrupole moment Q (Stone, IAEA, INDC(NDS)-0833, 2021). A site's number counts its element's sites in the structure's order.", "The gradients are those of the magnetic state, whose order, uneven filling of the orbitals or slight distortion can give a site a gradient or an asymmetry that the structure's symmetry forbids. Where it makes a site's atoms differ, the largest is given. An NQR line leaves out the hyperfine field of that order, which would split it.", "The remaining notes are on the crystal's structure and ground state.", "In our tests on oxides, the gap in r²SCAN with a U missed measured ones by 0.5 eV on average, and was about as often too wide as too narrow.", "r²SCAN+U can choose the wrong magnetic order, or give one to a crystal that really has none."], "caution": "The crystal's structure or ground state is in some doubt; see the notes after the results.", "values": {"sites": {"Mn1": {"Vzz_1e21_V_per_m2": -2.76, "asymmetry": 0.55, "Vzz_axis": "towards a neighbouring O", "isotope": "55Mn", "quadrupole_coupling_size_MHz": 22.0, "highest_NQR_line_MHz": 6.28}, "Mn2": {"Vzz_1e21_V_per_m2": 6.05, "asymmetry": 0.38, "Vzz_axis": "towards a neighbouring F", "isotope": "55Mn", "quadrupole_coupling_size_MHz": 48.3, "highest_NQR_line_MHz": 14.1}, "Mn3": {"Vzz_1e21_V_per_m2": 1.39, "asymmetry": 0.29, "Vzz_axis": "towards a neighbouring F", "isotope": "55Mn", "quadrupole_coupling_size_MHz": 11.1, "highest_NQR_line_MHz": 3.28}, "Mn4": {"Vzz_1e21_V_per_m2": 5.6, "asymmetry": 0.65, "Vzz_axis": "along b", "isotope": "55Mn", "quadrupole_coupling_size_MHz": 44.7, "highest_NQR_line_MHz": 12.5}, "O1": {"Vzz_1e21_V_per_m2": -9.47, "asymmetry": 0.02, "isotope": "17O", "quadrupole_coupling_size_MHz": 5.86, "highest_NQR_line_MHz": 1.76}, "O2": {"Vzz_1e21_V_per_m2": -9.77, "asymmetry": 0.29, "isotope": "17O", "quadrupole_coupling_size_MHz": 6.05, "highest_NQR_line_MHz": 1.79}, "O3": {"Vzz_1e21_V_per_m2": -9.69, "asymmetry": 0.23, "isotope": "17O", "quadrupole_coupling_size_MHz": 6.0, "highest_NQR_line_MHz": 1.78}, "O4": {"Vzz_1e21_V_per_m2": -9.16, "asymmetry": 0.27, "isotope": "17O", "quadrupole_coupling_size_MHz": 5.67, "highest_NQR_line_MHz": 1.68}, "F1": {"Vzz_1e21_V_per_m2": -8.57, "asymmetry": 0.4}, "F2": {"Vzz_1e21_V_per_m2": -8.58, "asymmetry": 0.71}, "F3": {"Vzz_1e21_V_per_m2": 13.4, "asymmetry": 0.42}}}, "structure": {"cell": {"a": 9.184, "b": 6.28, "c": 7.443, "beta": 115.84}, "sites": [["Mn", "2a", 0, 0, 0], ["Mn", "2b", 0, 0.034, 0.5], ["Mn", "4c", 0.1667, 0.5311, 0.6743], ["Mn", "4c", 0.186, 0.5299, 0.1554], ["O", "2a", 0, 0.7037, 0], ["O", "4c", 0.158, 0.2265, 0.6631], ["O", "4c", 0.1579, 0.8387, 0.6678], ["O", "4c", 0.2195, 0.0199, 0.0537], ["F", "2a", 0, 0.3182, 0], ["F", "4c", 0.0788, 0.5306, 0.3851], ["F", "4c", 0.0931, 0.0338, 0.3193]], "relaxed_in": "r²SCAN+U (U = 1.7 eV on Mn)", "starting_structure": "a calculated one from the Materials Project"}, "ground_state": {"method": "r²SCAN+U", "program": "dft", "energy_above_hull_meV_per_atom": 45, "magnetic_order": "antiferromagnetic"}, "notes_on_the_results": {"notes": ["By Löwdin's projections, Mn1's d orbitals hold 5.00 electrons, and dxy + dx²−y² − (dxz + dyz)/2 − dz² is +0.21, with z along the axis of Vzz; Mn2's d orbitals hold 4.92 electrons, and dxy + dx²−y² − (dxz + dyz)/2 − dz² is +0.10, with z along the axis of Vzz; Mn4's d orbitals hold 4.98 electrons, and dxy + dx²−y² − (dxz + dyz)/2 − dz² is +0.19, with z along the axis of Vzz. These counts move charge from anions to cations, so they compare only between sites with like neighbours, and to about 0.03 electron. A positive imbalance makes Vzz more positive, but uneven p orbitals, which aren't counted, often outweigh it.", "The remaining notes are on the crystal's structure and ground state.", "Another structure of this formula, one from the Materials Project in space group Cm, lies 18 meV per atom below the crystal.", "The electrons with a U may settle in several states, and this is the lowest that a search found in this cell."]}, "run_times": {"this_property": ["r²SCAN+U single point with electric field gradients (36 atoms, 96 k-points, spin-polarised): 72 s on 16 vCPUs (Intel Xeon).", "r²SCAN+U single point (36 atoms, 96 k-points, spin-polarised): 1.7 min on 16 vCPUs (Intel Xeon).", "Together these used 47 vCPU-minutes."]}}